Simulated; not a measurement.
{"step": "Mo((CH3)3CN)2Cl2* → Mo((CH3)3CN)Cl2* + (CH3)3CN*", "face": "Mo(110)", "about": "Part of a network of reactions for the thermal atomic layer deposition of Mo on itself. The slab was cut from the crystal at rev-vdW-DF2's lattice (a = 3.149 Å), and is 6.7 Å thick, with its lowest 50% of atoms held. In rev-vdW-DF2's tests of this slab with Cl, CO and an adatom, a finer k-mesh than the energies' moved an energy of adsorption by up to 0.03 eV (1.5%), a wider cell (where the site was the same) by 0.02 eV (0.8%), and more held layers by 0.02 eV (0.9%), where the percentages are of those energies' mean size. ", "method": "Plane-wave PAW DFT in our DFT code. rev-vdW-DF2 made the structures and vibrations, from starts that learned potentials proposed, and r²SCAN+rVV10, optB88-vdW and RPBE are single points on those structures. optB88-vdW is close kin to rev-vdW-DF2, so their agreement shows little, and RPBE has no dispersion, so it binds large fragments too weakly. A star marks what is adsorbed. Each fragment is alone in its cell on a clean face, where a film that grows is crowded and rough. Energies are electronic, with no zero-point energy unless they say so. The slab is Mo100, with its lowest 50 atoms held, in a cell of 1.75 nm² by 25 Å, with a dipole correction. Its k-mesh is 2×2 shifted for structures and 3×3 for energies, which are extrapolated from a Gaussian smearing of 0.2 eV. Each energy had a search for lower electronic states. rev-vdW-DF2's also tested for a magnet, and the other methods have spin only where it found one. Wavenumbers are with the slab held still, so by the reduced mass the stretch of a bond to one of its atoms is too low, by up to about half where that atom is much the lighter. Reactants and products are each at their lowest found, and apart, from runs that aren't among those timed here. For a metal complex that any cycle doses, a whole silane, H2, O2, O3 and N2O, that is only among the forms in which it lands from the gas. Free molecules and solids were relaxed in rev-vdW-DF2 too, in cells and meshes of their own, and each method has one cutoff for them and the slab. Atoms count as bonded within 1.22 times the sum of their covalent radii plus 0.1 Å, and hollows of different stacking aren't told apart.", "search": "The learned potential PET-MAD began 18 scans and 40 guesses with the bonds half made, and refined the lowest, which it also tried at 24 other places. Another learned potential climbed from 32 copies of the lowest tops. A second search began from a low pose of Mo((CH3)3CN)2Cl2* that DFT had relaxed, and DFT also tried pulling that apart. DFT tried 5 of the lowest paths, and a lower one may exist. Moves between sites and conformers are taken to be faster than the step. One calculator jumped between all these structures, which is the likely cause of any warning on its trajectory's energy.", "known_errors": ["Against 15 barriers of small molecules on Ru, Rh, Ir and NiAl, derived from measurements (three are those of functionals that match molecular beams, one of them RPBE), the mean absolute error was 0.41 eV (46% of the mean size) in rev-vdW-DF2, 0.50 (55%) in r²SCAN+rVV10, 0.35 (39%) in optB88-vdW and 0.16 (18%) in RPBE. On average rev-vdW-DF2 put the 7 from the gas 0.56 eV (77%) too low, the 5 splittings on the surface 0.29 eV (31%) too low and the 3 recombinations 0.28 eV (22%) too high. In rev-vdW-DF2, 29 differences between them of over 0.2 eV (0.87 on average) were 58% off, and 86% had the right sign. So rev-vdW-DF2 missed our pass mark (0.2 eV and 25%, with differences under 50% off and 85% right in sign). RPBE met it. Trends between faces are barely tested. No measured case had a halogen, a precursor or a large ligand, or was on Mo or a silicide.", "In all 26 whole reactions that were checked against tabulated enthalpies (of metal halides, carbonyls and RuO₄), all four methods put the way from the gaseous precursor to the film too far uphill, by a mean 1.6 to 1.9 eV a molecule (47% to 57% of the mean size). Their spread doesn't show this error, and how it's shared among the steps is unknown.", "A random 162 steps were searched again on PET-MAD alone, about three times as hard and from another seed. In rev-vdW-DF2 its top was over 0.1 eV lower (about 14% of a typical barrier) in 24, and that much higher in 11. Only 10 of the lower ones were converged saddles that lead to the products, and those were at most 0.5 eV lower.", "As a test of the program alone, VASP made r²SCAN+rVV10 single points on the same structures for 1099 steps of smaller fragments without spin. Its barriers differed from our DFT code's by a mean 0.004 eV (0.6% of their mean size), and by at most 0.03."], "outcome": "The top is a saddle that was converged on DFT's forces, with a negative curvature along its mode. DFT relaxations from its two sides gave the structures before and after it. Those could stop at 0.05 eV/Å, so either may be a shelf and no true minimum.", "top_above_the_reactants_eV": {"rev-vdW-DF2": 0.43, "r²SCAN+rVV10": 0.47, "optB88-vdW": 0.45, "RPBE": 0.76, "range": "0.33 eV, 63% of their mean size (0.04 eV without RPBE)"}, "top_above_the_free_molecule_eV": {"rev-vdW-DF2": -5.1, "r²SCAN+rVV10": -5.66, "optB88-vdW": -5.09, "RPBE": -1.57, "range": "4.09 eV, 94% of their mean size (0.57 eV without RPBE)", "signs": "agree"}, "reaction_energy_eV": {"rev-vdW-DF2": -0.49, "r²SCAN+rVV10": -0.64, "optB88-vdW": -0.44, "RPBE": -0.51, "range": "0.20 eV, 38% of their mean size (0.20 eV without RPBE)", "signs": "agree"}, "rates": {"about": "By transition-state theory, at kT/h over the highest in free energy of the top and the two sides, with no tunnelling, diffusion or count of equivalent paths. Where two fragments meet, a constant is per site, and is to be multiplied by both coverages. The adsorbate's atoms vibrate harmonically on a rigid slab, with imaginary modes and those under 50 cm⁻¹ raised to that, which understates the entropy of what is loosely bound.", "°C": [200, 300, 400], "forward": {"rev-vdW-DF2_zero_point_change_to_the_top_eV": -0.01, "rev-vdW-DF2_prefactor_over_the_top_at_300_°C_per_s": "4.5e+11", "log10_rate_constant_per_s": {"rev-vdW-DF2": [7.1, 7.9, 8.4], "r²SCAN+rVV10": [6.7, 7.6, 8.2], "optB88-vdW": [6.9, 7.7, 8.3], "RPBE": [3.7, 5.1, 6.0], "range": [3.4, 2.8, 2.4], "range_without_RPBE": [0.4, 0.3, 0.2]}}, "backward": {"rev-vdW-DF2_zero_point_change_to_the_top_eV": 0.01, "rev-vdW-DF2_prefactor_over_the_top_at_300_°C_per_s": "1.9e+11", "log10_rate_constant_per_s": {"rev-vdW-DF2": [1.3, 3.1, 4.3], "r²SCAN+rVV10": [-0.6, 1.4, 2.9], "optB88-vdW": [1.7, 3.3, 4.5], "RPBE": [-2.3, 0.0, 1.7], "range": [4.0, 3.3, 2.8], "range_without_RPBE": [2.3, 1.9, 1.6]}}, "from_the_gas": {"about": "Of an ideal gas that is trapped at every collision, and then either leaves or takes this step, on 15 sites a nm².", "collisions_per_site_and_s_at_10_Pa": [4600.0, 4200.0, 3900.0], "log10_chance_per_collision": {"rev-vdW-DF2": [0.0, 0.0, 0.0], "r²SCAN+rVV10": [0.0, 0.0, 0.0], "optB88-vdW": [0.0, 0.0, 0.0], "RPBE": [0.0, 0.0, 0.0], "range": [0.0, 0.0, 0.0], "range_without_RPBE": [0.0, 0.0, 0.0]}}}, "in_rev-vdW-DF2": {"apart": {"Mo((CH3)3CN)2Cl2*": "Mo to 3 Mo; N to 1 Mo (×2); Cl to 3 Mo (×2)", "Mo((CH3)3CN)Cl2*": "Mo to 4 Mo; N to 3 Mo; Cl to 1 Mo; Cl to 3 Mo", "(CH3)3CN*": "N to 3 Mo"}, "along_the_path": {"before": {"eV_against_the_top_on_the_structures_mesh": -0.1, "parting_Mo1–N15_Å": 2.27, "bonded": "Mo to 4 Mo; N to 3 Mo; N to 2 Mo; Cl to 1 Mo; Cl to 3 Mo"}, "top": {"eV_against_the_top_on_the_structures_mesh": 0.0, "parting_Mo1–N15_Å": 2.8, "bonded": "Mo to 4 Mo; N to 3 Mo; N to 2 Mo; Cl to 1 Mo; Cl to 3 Mo"}, "after": {"eV_against_the_top_on_the_structures_mesh": -0.88, "parting_Mo1–N15_Å": 3.81, "bonded": "Mo to 4 Mo; N to 3 Mo (×2); Cl to 1 Mo; Cl to 3 Mo"}}, "at_the_top": {"bonds_to_the_slab_Å": {"Mo1–Mo(s)": [2.31, 2.73, 2.99, 3.25], "N15–Mo(s)": [2.12, 2.15, 2.23], "N29–Mo(s)": [2.1, 2.26], "Cl30–Mo(s)": [2.56], "Cl31–Mo(s)": [2.55, 2.64, 2.98]}, "own_bonds_Å": {"C2–C6": 1.54, "C6–C7": 1.53, "C6–C11": 1.53, "C6–N15": 1.51, "C16–C20": 1.54, "C20–C21": 1.54, "C20–C25": 1.53, "Mo1–N29": 2.04, "C20–N29": 1.51, "Mo1–Cl30": 2.43, "Mo1–Cl31": 2.85}, "bader_charge_e": -2.18, "bader_charges_e": {"Mo1": 0.88, "C2": -0.01, "C6": 0.32, "C7": -0.01, "C11": 0.01, "N15": -1.22, "C16": 0.01, "C20": 0.32, "C21": -0.0, "C25": -0.0, "N29": -1.16, "Cl30": -0.59, "Cl31": -0.63}, "work_function_eV": {"clean": 4.84, "with_it": 3.96}, "d_band_centre_of_the_bonded_atoms_when_clean_eV": -0.2, "largest_move_of_a_slab_atom_Å": 0.33, "wavenumbers_cm-1": "79i 54 69 78 93 106 120 128 130 144 152 166 174 190 200 209 210 214 226 246 254 265 274 295 311 351 365 378 383 389 406 465 472 493 511 522 566 752 760 853 861 875 876 895 898 910 916 985 990 997 1003 1127 1131 1178 1185 1200 1203 1314 1323 1329 1332 1357 1360 1379 1399 1403 1406 1411 1422 1425 1436 1446 1448 1456 1467 2699 2829 2875 2876 2924 2937 2941 2955 2962 2970 2982 2989 2997 3010 3017 3017 3032 3069", "structure_Å": "Mo1 0.00 0.00 1.96; C2 -1.77 4.23 3.07; H3 -0.82 4.63 2.68; H4 -2.60 4.69 2.51; H5 -1.86 4.54 4.13; C6 -1.82 2.70 2.97; C7 -0.66 2.18 3.83; H8 -0.80 2.46 4.89; H9 -0.60 1.07 3.85; H10 0.30 2.60 3.50; C11 -3.18 2.22 3.49; H12 -3.34 1.16 3.28; H13 -3.99 2.77 2.97; H14 -3.28 2.41 4.57; N15 -1.64 2.23 1.54; C16 -1.90 -1.08 4.42; H17 -0.81 -1.08 4.55; H18 -2.34 -1.62 5.27; H19 -2.27 -0.05 4.46; C20 -2.30 -1.79 3.11; C21 -1.80 -3.24 3.24; H22 -2.16 -3.86 2.39; H23 -0.71 -3.29 3.26; H24 -2.20 -3.69 4.17; C25 -3.82 -1.79 2.99; H26 -4.16 -2.47 2.16; H27 -4.28 -2.24 3.89; H28 -4.23 -0.79 2.84; N29 -1.69 -1.13 1.89; Cl30 1.50 -1.78 2.67; Cl31 2.44 1.45 2.13; Mo(s) 0.80 0.47 -0.15; Mo(s) 1.64 -2.14 0.14; Mo(s) -2.13 0.43 0.31; Mo(s) -1.11 -2.08 0.12; Mo(s) -0.28 2.95 0.09; Mo(s) -2.99 3.03 0.06; Mo(s) 3.52 0.45 0.04; Mo(s) 2.46 3.04 0.03"}}, "notes": ["Whatever has over nine atoms other than H is in a wider cell than the rest. Each energy is taken against its own cell's clean slab.", "Past the top further bonds part, to give Mo((CH3)3CN)Cl* + (CH3)3CN* + Cl*, so the path doesn't end at the equation's products, and any backward rate follows only from detailed balance."], "doubts": ["Some of these results are doubtful; see the notes after them."], "notes_on_the_results": {"doubts": ["Mo((CH3)3CN)Cl2* is 0.12 eV higher in rev-vdW-DF2 in the lowest pose found with no bond past the usual limit.", "On PET-MAD the molecule broke as it landed in 58 of 112 tries, so it probably also has a faster way to split than this one."]}, "run_times": ["a search for a fragment's poses with the learned potential PET-MAD (131 atoms): 2,173 s on 16 vCPUs (AMD EPYC).", "a search for a step's saddles with the learned potential PET-MAD, 2 runs (131 atoms): 3,665 to 4,048 s each on 16 vCPUs (AMD EPYC).", "rev-vdW-DF2 search for a saddle and its ends in our DFT code, with the learned potential PET-MAD choosing the steps, 4 runs (131 atoms): 1,721 to 11,810 s each on 16 vCPUs (AMD EPYC, Intel Xeon).", "rev-vdW-DF2 relaxation of a slab in our DFT code (100 atoms): 112 s on 16 vCPUs (AMD EPYC).", "rev-vdW-DF2 single point on a slab in our DFT code, with a search for lower electronic states, 3 runs (100 to 131 atoms): 64 to 817 s each on 16 vCPUs (AMD EPYC).", "r²SCAN+rVV10 single point on a slab in our DFT code, with a search for lower electronic states, 2 runs (100 to 131 atoms): 253 to 490 s each on 16 vCPUs (AMD EPYC).", "optB88-vdW single point on a slab in our DFT code, with a search for lower electronic states, 2 runs (100 to 131 atoms): 78 to 281 s each on 16 vCPUs (AMD EPYC, Intel Xeon).", "RPBE single point on a slab in our DFT code, with a search for lower electronic states, 2 runs (100 to 131 atoms): 63 to 149 s each on 16 vCPUs (AMD EPYC).", "searches for saddles and their ends with a learned potential, and not DFT (131 atoms): 28 s on one shared H100.", "rev-vdW-DF2 force constants of an adsorbate by finite differences in our DFT code, 6 runs (131 atoms): 1,397 to 2,326 s each on 16 vCPUs (AMD EPYC)."]}